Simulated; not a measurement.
{"formula": "CsGeBrF2", "space_group": "P2_1/m", "property": "electric field gradients and quadrupole couplings", "method": {"name": "r²SCAN+rVV10", "program": "dft", "known_error": "In our tests on 74 crystals, 83 quadrupole couplings of various elements lay typically 10% from the measured ones, and within 25% four times in five, though small ones can be far off."}, "notes": ["The gradients are for atoms at rest. Vzz is the tensor's principal value of largest size. A coupling is the size of eQVzz/h, for the isotope's tabulated quadrupole moment Q (Stone, IAEA, INDC(NDS)-0833, 2021).", "The remaining notes are on the crystal's structure and ground state.", "The gap of a halide in r²SCAN+rVV10 is typically 25 to 35% too narrow, by our tests."], "values": {"sites": {"Cs": {"Vzz_1e21_V_per_m2": 4.81, "asymmetry": 0.17, "isotope": "133Cs", "quadrupole_coupling_size_MHz": 0.399, "highest_NQR_line_MHz": 0.085}, "Ge": {"Vzz_1e21_V_per_m2": -17.3, "asymmetry": 0.35, "isotope": "73Ge", "quadrupole_coupling_size_MHz": 82.0, "highest_NQR_line_MHz": 13.5}, "Br": {"Vzz_1e21_V_per_m2": 22.5, "asymmetry": 0.04, "Vzz_axis": "towards a neighbouring Ge", "isotope": "79Br", "quadrupole_coupling_size_MHz": 168, "highest_NQR_line_MHz": 84.0}, "F": {"Vzz_1e21_V_per_m2": 10.6, "asymmetry": 0.04}}}, "structure": {"cell": {"a": 5.824, "b": 6.508, "c": 7.708, "beta": 112.05}, "sites": [["Cs", "2e", 0.1869, 0.25, 0.3459], ["Ge", "2e", 0.3483, 0.25, 0.8883], ["Br", "2e", 0.7682, 0.25, 0.8445], ["F", "4f", 0.2325, 0.048, 0.7123]], "relaxed_in": "r²SCAN+rVV10", "starting_structure": "a calculated one, made by putting other elements into a structure from the Materials Project or the Crystallography Open Database and relaxing it with the learned potential PET-OMat"}, "ground_state": {"method": "r²SCAN+rVV10", "program": "dft", "energy_above_hull_meV_per_atom": 75, "magnetic_order": "none"}, "notes_on_the_results": {"notes": ["By Löwdin's projections, Br's p orbital along the axis of Vzz holds 1.62 electrons, and the two across it 1.85 each on average. These counts move charge from anions to cations, so they compare only between sites with like neighbours, and to about 0.03 electron. In our tests such counts followed large changes of a gradient, but not always those of about 10%."]}, "run_times": {"this_property": ["r²SCAN+rVV10 single point with electric field gradients (10 atoms, 150 k-points): 10 s on 16 vCPUs (Intel Xeon).", "r²SCAN+rVV10 single point (10 atoms, 150 k-points): 13 s on 16 vCPUs (Intel Xeon).", "Together these used 6.1 vCPU-minutes."]}}